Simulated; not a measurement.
{"formula": "YIrSi2", "space_group": "Immm", "property": "surface energy and work function", "of": {"face": "(0 0 1)", "termination": "half a plane of Y, with 2 Si at 1.20 Å beneath it as cut"}, "method": {"name": "r²SCAN on a slab", "program": "our DFT code", "known_error": "In our r²SCAN tests, work functions were 0.2 eV too low on average and up to 0.7 (37 faces of 16 crystals), and five elements' mean surface energies within 21% of measurement; compounds' are untested."}, "notes": ["The surface stress is rough: in our test on one face of a metal, it went from 0.8 to 1.9 N/m with the mesh and the thickness.", "The cut leaves half of one plane on each side, and a face that ends in a whole plane can have very different values.", "The cut breaks 27.8 Y–Si (3.19 to 3.28 Å), 11.1 Y–Ir (3.10 Å) and 5.6 Si–Si (2.37 to 2.44 Å) bonds per nm², for the two new faces together.", "The slab is bare and stoichiometric. A learned potential (PET-OMat) chose its cut and starting positions, from which r²SCAN relaxed it. A reconstruction may have been missed, and no other thickness was tried.", "The values leave out spin–orbit coupling."], "values": {"surface_energy_J_per_m2": 1.55, "work_function_eV": 2.67, "tensile_surface_stress_averaged_over_directions_N_per_m": -0.8, "outer_atoms_move_out_from_slab_middle_A": {"Y": -0.31}}, "structure": {"cell": {"a": 4.182, "b": 8.602, "c": 15.744}, "sites": [["Y", "4g", 0, 0.2431, 0], ["Y", "4i", 0, 0, 0.2058], ["Ir", "8l", 0, 0.2474, 0.3545], ["Si", "4i", 0, 0, 0.4226], ["Si", "4j", 0.5, 0, 0.0752], ["Si", "8l", 0, 0.3452, 0.201]], "relaxed_in": "r²SCAN", "starting_structure": "a calculated one, made by putting other elements into a structure from the Materials Project or the Crystallography Open Database and relaxing it with the learned potential PET-OMat", "slab": {"atoms": 64, "thickness_A": 15.7, "surface_cell": {"a": 8.36, "b": 8.6, "gamma": 90.0}}}, "ground_state": {"method": "r²SCAN", "program": "our DFT code", "energy_above_hull_meV_per_atom": 18, "magnetic_order": "none"}, "notes_on_the_results": {"notes": ["Another cut of this face gives 1.59 J/m².", "The remaining notes are on the crystal's structure and ground state.", "An estimate puts this formula's other structure higher. It rests on a stored DFT result in ABINIT's r²SCAN, shifted by a fit to the scale of our DFT code's r²SCAN. Only the shift depends on a structure that a learned potential relaxed."]}, "run_times": {"this_property": ["The learned potential PET-OMat, first guess at the structure, which DFT may not use (16 atoms): 13 s on 4 vCPUs (AMD EPYC).", "The learned potential PET-OMat, screening and relaxations of candidate slabs, 3 runs (at most 112 atoms): from 30 s (1 face) to 5.4 min (14 faces) on 16 vCPUs, summing to 6.8 min.", "Our DFT code, r²SCAN relaxation in a fixed cell (64 atoms, 25 k-points, cell with vacuum, 6 steps): 6 s on one H100 GPU.", "Our DFT code, r²SCAN relaxation in a fixed cell, 3 runs (cell with vacuum): from 40 s (64 atoms, 25 k-points, 7 steps) to 2.2 min (80 atoms, 15 k-points, 7 steps) on 16 vCPUs, summing to 3.6 min.", "Our DFT code, r²SCAN single point (64 atoms, 49 k-points, cell with vacuum): 4 s on one H100 GPU.", "Our DFT code, r²SCAN single point (16 atoms, 980 k-points): 76 s on 4 vCPUs (AMD EPYC 9R45).", "Our DFT code, r²SCAN single point, 6 runs: from 42 s (80 atoms, 28 k-points, cell with vacuum) to 2.5 min (16 atoms, 868 k-points) on 16 vCPUs, summing to 8.1 min.", "Together these used 5.0 vCPU-hours and 10 s of an H100.", "These runs were for 4 cuts of its faces together."]}}